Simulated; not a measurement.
{"material": "amorphous SiO₂/largely crystalline HfO₂ with an oxide layer of Cs", "family": "dipole layers between amorphous silica and largely crystalline hafnia", "design": {"dopant": "Cs", "codopant": null, "share": 50}, "added_cations_1e14_per_cm2": {"Cs": 7.26}, "method": "Learned potentials made this structure. NEP89 quenched the two films, and PET-MAD relaxed them, and then, with every mass set to 25 u, melted the middle of the stack at 5000 K, held it at 3200 K for 4.5 ps, cooled it to 1400 K in 9 ps and then to 100 K, and relaxed it. r²SCAN at 500 eV (PAW, Γ point, dipole correction) then relaxed it for up to 12 steps, towards 0.12 eV/Å. Atoms tagged 0 stayed where the potentials put them, and those tagged 2 moved as one body. The undoped stacks' and crystalline oxides' values were calculated beforehand in the DFT code, with the same PAW files. A threshold shift is the vacuum step of a blank, which is the same stack with a layer of HfO₂, less this stack's.", "check_against_measurements": "This method missed its check: for six elements, differences between mean shifts were 0.32 V off, where 0.25 was allowed and predicting no change gives 0.44. That supports a large change's direction, and not its size. The other quantities are unchecked. No measured shift was compared for Cs.", "limits": "There is no silicon channel, gate metal or fixed charge, and the layer was put at the interface by hand. The potentials have no explicit long-range electrostatics. PET-MAD's energies favour large dipoles more than r²SCAN's do, so it probably exaggerates differences between layers. The slab's free faces can set its gap. The melt's height is fixed by an assumed volume for each oxide, which the added thickness mostly repeats.", "note": "This is one small glass. Its step scatters from glass to glass by 0.6 to 1.2 V, depending on the layer, so only the mean of many is a prediction. A state's shares are as the DFT code divides it among the atoms, and another division would give other shares.", "zero_of_the_shifts": "The blank only adds HfO₂ to HfO₂, which should shift nothing, yet its vacuum step lies 0.26 ± 0.05 V from that of the stack with no layer, for an unknown cause. So the zero of these shifts is unsure by about that much, and those from the blank were mostly more negative than the measured ones.", "threshold_shift_of_all_cells_V": {"mean": -2.41, "standard_error": 0.131, "cells": 118, "mean_from_the_stack_with_no_layer": -2.133}, "r2SCAN": {"vacuum_step_hafnia_less_silica_eV": 0.072, "slab_gap_eV": 3.284, "highest_filled_state_shares": {"Si": 0.0, "O": 0.92, "Hf": 0.06, "Cs": 0.02}, "lowest_empty_state_shares": {"Si": 0.4, "O": 0.55, "Hf": 0.0, "Cs": 0.04}, "threshold_shift_V": -2.164, "largest_force_left_eV_per_angstrom": 0.289, "dopants": {"Cs": {"effective_coordination_number": 5.69, "oxygen_bond_angstrom": 3.073, "share_of_its_oxygens_on_Si": 0.65, "share_of_its_oxygens_on_Hf": 0.5}}, "Si_O_Si_bridges": 42, "oxygens_on_one_Si": 12, "O_O_bonds": 0}, "structure_from_the_learned_potentials": {"cell_angstrom": [10.5, 10.5, 30.0], "elements": "Si O Si Si Si O O O O Si O O Si O O O O O Si O O Si O O Si Si O Si O Si O O O O Si O O Si O Si O O O Si Si O Si Si Si O Si O O O Si O O O O O O O O Si O O O O O Si O O O Hf Hf Hf Hf Hf Hf O Hf O Hf O O O O O Hf Hf O O O O Hf O O O Hf O O O O O Hf O O O O Hf Hf Hf Hf O O O O O O O O Hf O Hf O O O Hf O O O O Hf O O O O Hf O Hf O O Hf O Cs Cs O Cs Cs O Cs Cs O Cs Cs O", "tags": "111101100011101111100011001001100010010001111001001111000110010000110111121221211111212122211222211112121211212212112211112112211122112222221222111111111111", "positions_angstrom": [[7.547, 5.538, 13.306], [9.931, 2.08, 11.64], [5.056, 4.563, 11.656], [2.676, 7.91, 9.261], [8.864, 7.868, 6.171], [9.123, 5.686, 12.871], [2.169, 7.667, 10.716], [5.533, 2.681, 6.508], [7.373, 4.471, 5.868], [2.384, 2.802, 8.724], [10.478, 3.985, 14.391], [9.227, 4.068, 10.116], [5.663, 1.495, 11.812], [10.433, 10.126, 8.399], [8.871, 10.227, 12.039], [8.737, 1.137, 9.602], [6.392, 8.292, 9.709], [3.176, 1.616, 9.486], [7.276, 7.39, 8.901], [9.747, 3.645, 5.219], [7.304, 3.575, 8.312], [9.928, 2.061, 5.6], [4.876, 2.967, 11.696], [7.427, 4.73, 14.753], [4.35, 5.27, 8.628], [6.373, 3.944, 7.019], [3.423, 9.411, 9.207], [0.784, 9.171, 7.387], [3.167, 4.187, 8.509], [2.915, 5.67, 13.916], [3.928, 5.263, 12.656], [6.188, 0.344, 5.49], [8.029, 0.079, 7.335], [1.421, 7.861, 8.072], [10.492, 3.304, 10.755], [2.064, 2.247, 7.26], [4.922, 0.519, 7.842], [8.948, 6.535, 17.501], [10.311, 8.581, 6.25], [8.949, 4.845, 6.001], [3.718, 6.763, 8.708], [1.32, 6.076, 13.483], [6.579, 4.97, 12.159], [8.471, 4.563, 8.828], [4.181, 0.339, 9.272], [1.906, 10.106, 6.704], [2.13, 1.106, 6.127], [8.662, 1.047, 11.238], [5.07, 1.144, 6.342], [5.334, 5.141, 7.36], [6.806, 6.12, 15.484], [5.428, 5.746, 16.195], [6.853, 6.883, 13.98], [7.821, 7.002, 16.365], [7.746, 10.481, 5.729], [3.649, 1.097, 5.544], [9.071, 6.394, 5.496], [5.03, 5.051, 10.107], [5.18, 0.529, 10.546], [9.815, 1.931, 7.228], [0.899, 1.515, 5.129], [7.995, 6.51, 18.841], [9.45, 4.824, 7.558], [9.256, 0.728, 8.167], [8.181, 7.773, 7.656], [7.981, 8.925, 5.289], [5.338, 0.88, 13.223], [2.713, 8.443, 17.632], [8.751, 1.072, 5.012], [0.12, 4.994, 13.157], [7.73, 5.926, 9.342], [1.035, 2.998, 9.587], [5.401, 6.47, 21.011], [7.173, 9.024, 24.559], [7.534, 7.298, 20.576], [8.923, 6.44, 23.46], [5.421, 1.188, 23.457], [3.583, 5.122, 20.782], [5.421, 6.437, 23.461], [8.953, 0.958, 21.343], [7.18, 0.131, 20.671], [5.213, 8.002, 17.688], [0.202, 5.015, 20.928], [1.758, 1.053, 21.282], [1.92, 10.319, 24.928], [1.152, 8.866, 19.765], [0.176, 5.031, 22.981], [1.897, 6.14, 16.875], [0.172, 9.027, 24.56], [1.921, 6.438, 23.464], [0.168, 10.28, 22.976], [0.238, 0.651, 19.044], [2.771, 1.709, 18.801], [3.67, 10.276, 22.973], [0.172, 3.774, 24.562], [7.173, 2.301, 23.17], [1.919, 2.625, 24.985], [5.493, 1.066, 21.37], [10.471, 10.166, 20.85], [0.676, 4.316, 11.805], [9.007, 6.224, 21.381], [8.923, 7.876, 24.987], [9.896, 3.348, 20.264], [5.421, 10.317, 24.93], [0.888, 2.581, 19.248], [0.173, 7.557, 23.17], [4.383, 3.374, 20.322], [0.916, 3.1, 17.353], [8.92, 10.317, 24.934], [3.802, 6.913, 16.692], [8.923, 1.189, 23.459], [3.672, 9.024, 24.558], [1.293, 7.21, 18.637], [1.922, 7.878, 24.988], [8.751, 8.974, 20.565], [10.073, 7.716, 17.581], [7.174, 10.274, 22.974], [3.671, 7.55, 23.172], [3.401, 6.402, 19.097], [1.798, 0.226, 16.409], [3.453, 7.02, 14.684], [4.497, 8.219, 19.456], [0.171, 2.308, 23.167], [3.661, 1.458, 20.618], [3.769, 10.071, 19.605], [7.173, 7.551, 23.17], [8.919, 5.066, 24.931], [2.048, 10.344, 18.221], [6.225, 8.848, 20.234], [1.927, 3.855, 20.496], [5.422, 2.625, 24.984], [3.668, 5.024, 22.978], [0.83, 4.57, 16.17], [7.057, 0.984, 19.007], [7.169, 5.025, 22.976], [3.671, 2.302, 23.17], [5.42, 5.066, 24.934], [3.67, 3.773, 24.561], [8.923, 2.625, 24.987], [1.919, 1.19, 23.456], [9.538, 5.214, 16.797], [5.422, 7.876, 24.984], [7.172, 3.772, 24.559], [1.922, 5.068, 24.94], [4.848, 8.487, 12.214], [7.184, 3.664, 20.244], [7.262, 1.844, 11.594], [8.09, 9.843, 17.182], [2.501, 1.714, 13.698], [0.285, 5.637, 19.082], [4.787, 2.791, 17.036], [0.649, 8.688, 14.813], [2.686, 4.454, 14.96], [8.161, 1.892, 14.439], [9.979, 7.95, 10.842], [1.904, 6.261, 21.357]]}, "structure_after_r2SCAN": {"cell_angstrom": [10.5, 10.5, 30.0], "elements": "Si O Si Si Si O O O O Si O O Si O O O O O Si O O Si O O Si Si O Si O Si O O O O Si O O Si O Si O O O Si Si O Si Si Si O Si O O O Si O O O O O O O O Si O O O O O Si O O O Hf Hf Hf Hf Hf Hf O Hf O Hf O O O O O Hf Hf O O O O Hf O O O Hf O O O O O Hf O O O O Hf Hf Hf Hf O O O O O O O O Hf O Hf O O O Hf O O O O Hf O O O O Hf O Hf O O Hf O Cs Cs O Cs Cs O Cs Cs O Cs Cs O", "tags": "111101100011101111100011001001100010010001111001001111000110010000110111121221211111212122211222211112121211212212112211112112211122112222221222111111111111", "positions_angstrom": [[7.697, 5.306, 13.271], [9.972, 2.077, 11.616], [5.191, 4.486, 11.58], [2.685, 7.92, 9.258], [8.864, 7.868, 6.171], [9.275, 5.506, 12.852], [2.199, 7.687, 10.722], [5.533, 2.681, 6.508], [7.373, 4.471, 5.868], [2.384, 2.802, 8.724], [10.68, 3.71, 14.249], [9.234, 4.068, 10.111], [5.729, 1.411, 11.822], [10.433, 10.126, 8.399], [9.035, 10.168, 11.991], [8.74, 1.143, 9.602], [6.393, 8.309, 9.698], [3.192, 1.623, 9.498], [7.285, 7.39, 8.899], [9.747, 3.645, 5.219], [7.304, 3.575, 8.312], [9.928, 2.061, 5.6], [5.005, 2.894, 11.647], [7.611, 4.337, 14.605], [4.35, 5.27, 8.628], [6.373, 3.944, 7.019], [3.414, 9.423, 9.19], [0.784, 9.171, 7.387], [3.167, 4.187, 8.509], [3.084, 5.417, 13.83], [4.038, 5.189, 12.503], [6.188, 0.344, 5.49], [8.029, 0.079, 7.335], [1.421, 7.861, 8.072], [10.508, 3.296, 10.712], [2.064, 2.247, 7.26], [4.922, 0.519, 7.842], [9.474, 6.066, 17.591], [10.311, 8.581, 6.25], [8.949, 4.845, 6.001], [3.718, 6.763, 8.708], [1.478, 5.891, 13.503], [6.714, 4.906, 12.06], [8.469, 4.565, 8.828], [4.196, 0.336, 9.279], [1.906, 10.106, 6.704], [2.13, 1.106, 6.127], [8.738, 1.002, 11.241], [5.07, 1.144, 6.342], [5.334, 5.141, 7.36], [7.139, 5.68, 15.536], [5.757, 5.316, 16.248], [7.059, 6.585, 14.09], [8.294, 6.409, 16.339], [7.746, 10.481, 5.729], [3.649, 1.097, 5.544], [9.071, 6.394, 5.496], [5.108, 4.994, 10.042], [5.215, 0.482, 10.535], [9.815, 1.931, 7.228], [0.899, 1.515, 5.129], [8.279, 6.212, 18.746], [9.45, 4.824, 7.558], [9.256, 0.728, 8.167], [8.181, 7.773, 7.656], [7.981, 8.925, 5.289], [5.333, 0.766, 13.199], [2.797, 7.988, 17.281], [8.751, 1.072, 5.012], [0.274, 4.834, 13.126], [7.744, 5.938, 9.339], [0.998, 2.946, 9.515], [5.774, 6.13, 20.85], [7.618, 8.592, 24.347], [7.978, 6.957, 20.499], [9.368, 6.008, 23.248], [5.865, 0.756, 23.245], [3.99, 4.765, 20.575], [5.866, 6.005, 23.249], [9.45, 0.578, 21.125], [7.698, -0.231, 20.444], [5.436, 7.728, 17.567], [0.574, 4.61, 20.696], [2.208, 0.741, 21.067], [2.365, 9.887, 24.716], [1.683, 8.413, 19.726], [0.621, 4.599, 22.769], [2.321, 5.452, 16.968], [0.617, 8.595, 24.348], [2.366, 6.006, 23.252], [0.613, 9.848, 22.764], [0.792, 0.169, 18.791], [3.28, 1.341, 18.624], [4.114, 9.844, 22.761], [0.617, 3.342, 24.35], [7.618, 1.869, 22.958], [2.364, 2.193, 24.773], [5.977, 0.645, 21.136], [10.949, 9.752, 20.644], [0.803, 4.284, 11.695], [9.403, 5.776, 21.217], [9.368, 7.444, 24.775], [10.367, 2.924, 20.017], [5.866, 9.885, 24.718], [1.361, 2.145, 18.987], [0.618, 7.125, 22.958], [4.742, 2.985, 20.318], [1.228, 2.509, 17.055], [9.364, 9.885, 24.722], [4.105, 6.467, 16.689], [9.368, 0.757, 23.247], [4.117, 8.592, 24.346], [1.666, 6.822, 18.564], [2.366, 7.446, 24.776], [9.243, 8.574, 20.439], [10.504, 7.342, 17.364], [7.618, 9.842, 22.762], [4.116, 7.118, 22.96], [3.821, 6.121, 18.938], [2.677, 0.006, 16.177], [3.687, 6.65, 14.691], [4.97, 7.83, 19.437], [0.616, 1.876, 22.955], [4.133, 1.038, 20.435], [4.179, 9.636, 19.405], [7.618, 7.119, 22.958], [9.364, 4.634, 24.719], [2.584, 9.952, 17.973], [6.706, 8.502, 20.058], [2.31, 3.738, 19.835], [5.867, 2.193, 24.772], [4.113, 4.592, 22.766], [1.154, 4.113, 16.05], [7.603, 0.522, 18.742], [7.614, 4.593, 22.764], [4.116, 1.87, 22.958], [5.864, 4.634, 24.722], [4.115, 3.341, 24.349], [9.368, 2.193, 24.775], [2.364, 0.758, 23.244], [9.942, 4.691, 16.822], [5.867, 7.444, 24.772], [7.617, 3.34, 24.347], [2.366, 4.636, 24.728], [4.983, 8.349, 12.306], [7.571, 3.288, 19.696], [7.333, 1.723, 11.668], [7.822, 9.184, 16.79], [2.414, 1.431, 13.16], [0.199, 5.568, 18.989], [4.76, 2.07, 16.129], [1.051, 8.52, 14.866], [2.891, 4.066, 14.677], [8.638, 1.632, 14.619], [10.012, 7.811, 10.899], [2.28, 5.844, 21.134]]}, "run_times": ["melt and quench of 2 cells with the learned potential PET-MAD, 64 runs (156 atoms): 2,062 to 5,764 s each on 4 vCPUs (AMD EPYC, Intel Xeon).", "r²SCAN relaxation, 125 runs (156 atoms): 145 to 1,074 s each on 16 vCPUs (AMD EPYC, Intel Xeon).", "HSE06 single point, 4 runs (156 atoms): 440 to 993 s each on 16 vCPUs (AMD EPYC, Intel Xeon)."]}